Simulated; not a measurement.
{"formula": "Al(SO4)(OH)·3H2O", "space_group": "P-1", "property": "band gap", "method": {"name": "HSE06, without phonons or spin–orbit coupling, but for the values that name the coupling", "program": "dft", "known_error": "In our tests on crystals of molecules or rare-gas atoms, HSE06's gap was 2 to 4.6 eV narrower than our G₀W₀'s and 3.8 narrower than one measured band gap, though 0.3 above one edge of absorption."}, "notes": ["HSE06's band edges were sought on its k-mesh, at points where the ground state's bands lie at or near their edges, and where its own levels pointed to a narrower gap. So a place that symmetry doesn't fix is usually taken from those bands, and is only rough.", "Coordinates of k are in the reciprocal axes of the conventional cell."], "structure": {"cell": {"a": 5.483, "b": 7.445, "c": 7.641, "alpha": 73.49, "beta": 86.25, "gamma": 75.16}, "sites": [["Al", "2i", 0.1128, 0.1274, 0.3513], ["H", "2i", 0.1142, 0.793, 0.9445], ["H", "2i", 0.1519, 0.254, 0.0074], ["H", "2i", 0.1662, 0.5214, 0.6898], ["H", "2i", 0.174, 0.6399, 0.4801], ["H", "2i", 0.1797, 0.0803, 0.6857], ["H", "2i", 0.3692, 0.3835, 0.3131], ["H", "2i", 0.4433, 0.8328, 0.6494], ["S", "2i", 0.4213, 0.7778, 0.1969], ["O", "2i", 0.0244, 0.2442, 0.1046], ["O", "2i", 0.106, 0.6496, 0.6016], ["O", "2i", 0.1482, 0.0068, 0.6071], ["O", "2i", 0.3001, 0.2922, 0.8012], ["O", "2i", 0.3048, 0.6161, 0.2894], ["O", "2i", 0.3246, 0.8685, 0.0108], ["O", "2i", 0.3595, 0.9186, 0.3081], ["O", "2i", 0.3817, 0.2452, 0.3291]], "relaxed_in": "r²SCAN+rVV10", "starting_structure": "a calculated one from the Open Quantum Materials Database"}, "values": {"band_gap_eV": 7.65, "gap_type": "indirect, but nearly direct", "valence_top_at": "near k = (0.29, 0.51, −0.18)", "conduction_bottom_at": "Γ", "least_direct_gap_eV": 7.67, "least_direct_gap_at": "Γ", "band_gap_with_spin_orbit_eV": 7.65}, "ground_state": {"method": "r²SCAN+rVV10", "program": "dft", "energy_above_hull_meV_per_atom": 0, "band_gap_eV": 6.31, "magnetic_order": "none"}, "notes_on_the_results": {"notes": ["Spin–orbit coupling doesn't change the gap in r²SCAN on this structure, and so is taken not to change HSE06's."]}, "run_times": {"this_property": ["HSE06 single point with band energies (34 atoms, 24 k-points, bands at 6 k-points): 36 s on 16 vCPUs (Intel Xeon).", "r²SCAN single point, 2 runs (34 atoms): 10 s (36 k-points) and 21 s (140 k-points) on 16 vCPUs (Intel Xeon).", "r²SCAN single point with band energies, 2 runs (34 atoms, 36 k-points): 9 s (bands at 37 k-points) and 18 s (bands at 150 k-points) on 16 vCPUs (Intel Xeon).", "r²SCAN+SOC single point with band energies (34 atoms, 36 k-points, with a search for the band edges over many further k-points): 18 s on 16 vCPUs (Intel Xeon).", "Together these used 30 vCPU-minutes.", "Of these, the runs added for a study of the band edges with spin–orbit coupling (methods run: r²SCAN, r²SCAN+SOC) used 20 vCPU-minutes.", "A calculation may also rest on runs that weren't added for it."]}}